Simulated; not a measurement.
{"subject": "2H-WSe₂ with Nb on 12.5% of the W sites (2.0×10²¹ cm⁻³)", "series": ["Dopants on 12.5% of the W sites of 2H-WSe₂ (2.0×10²¹ cm⁻³)", "Nb on W in 2H-WSe₂"], "host": {"name": "2H-WSe₂", "space_group": "P6_3/mmc", "conventional_vectors_ang": {"a": [3.3, 0.0, 0.0], "b": [-1.65, 2.858, 0.0], "c": [0.0, 0.0, 13.151]}, "about": "Its lattice was relaxed beforehand in our DFT code, with r²SCAN+rVV10. It's the bulk layered crystal, and not a monolayer. Where the cell has several layers, only one holds a dopant.", "conduction_edge_at": "0.54 of the way from Γ to K", "valence_edge_at": "Γ"}, "cell": {"about": "One neutral dopant in a periodic cell with the undoped lattice, so the dopants form an ordered array, all of them substitutional, with no pairs, clusters or compensating defects. It doesn't show whether so much can be dissolved, or how much of it would be active in a real sample. In particular, one neutral dopant can't form a negative DX centre by taking another's electron.", "formula": "W7Se16Nb", "nearest_dopants_apart_ang": 6.6, "vectors_ang": [[6.6, 0.0, 0.0], [3.3, 5.716, 0.0], [0.0, 0.0, 13.151]]}, "structure": {"method": "r²SCAN+rVV10 in VASP 6.6.1 (our patched build), on a k-mesh of 4×4×4, shifted off Γ, with our own optimiser. PBEsol first relaxed 6 starts with no symmetry in a cell of 72 atoms: the dopant on its site, with its neighbours moved out or in, with a bond broken in either of two ways, and shaken. r²SCAN+rVV10 then relaxed the lowest few there, each with the symmetry that it nearly had, and the best once more with no symmetry and a bond stretched. The lowest, and up to three others that might be lower at this concentration, were then relaxed in this cell. A form with less symmetry is taken only if it's lower by about 0.03 eV. In r²SCAN+rVV10, a dopant whose valence differs from the replaced atom's began with a moment, and unless one is given lost it, or was lower without it. A hybrid's own relaxation, which wasn't run, might trap a carrier that this leaves free.", "site": "W site, beside 6 Se", "point_group": "-6m2", "keeps_the_site's_symmetry": true, "dopant's_move_ang": 0.0, "bonds_ang": ["Se 2.562", "Se 2.562", "Se 2.562", "Se 2.562", "Se 2.562", "Se 2.562"], "the_replaced_atom's_bonds_ang": ["Se 2.533", "Se 2.533", "Se 2.533", "Se 2.533", "Se 2.533", "Se 2.533"], "atoms_near_the_dopant_ang": ["Nb 0.000 0.000 0.000", "Se -1.670 -0.964 1.687", "Se -1.670 -0.964 -1.687", "Se 0.000 1.928 1.687", "Se 0.000 1.928 -1.687", "Se 1.670 -0.964 1.687", "Se 1.670 -0.964 -1.687"]}, "lattice_strain": {"method": "r²SCAN+rVV10 in VASP 6.6.1 (our patched build): the doped cell's stress, less the undoped cell's and corrected for the plane waves' cutoff and the forces left on its atoms, over the host's stiffness. This is the strain that would free the cell, to first order, averaged over the dopant's orientations. It includes the free carriers' own effect. The bands below are at the undoped lattice, and the gap's further change is the undoped host's under this strain, in r²SCAN+rVV10.", "known_error": "Against measured lattices, for 17 dopants in Si, Ge, diamond, GaAs, GaSb and two oxides, the median error in the strain over the dopants' density was 0.25 Å³, or 9%, with every sign right, which passed our check. In those oxides, Nb's in SrTiO₃ was 1% too large, and Sn's in In₂O₃ 37% too small. It has no layered host. ", "mean_linear_strain_percent": 0.138, "by_axis_percent": {"across c": 0.683, "along c": -0.952}, "linear_strain_over_the_dopants'_density_ang3": 0.69, "gap's_further_change_eV": -0.052}, "bands": {"method": "Each method is a self-consistent run in VASP 6.6.1 (our patched build) on the structure above, with a Gaussian smearing of 0.08 eV and no spin–orbit coupling. Our own script unfolds its orbitals by projecting them on the host's Bloch states. A doped cell's band edge is where most of the weight of the host's edge state has gone, so the dopant's own states may lie in the gap beyond it. Where the dopant splits degenerate states, an edge or valley is the mean of those that fold onto one k-point of the cell. Changes are from the same cell with no dopant, and an edge's own shift is against the mean potential at the cores of the host's atoms beyond the dopant's neighbours. A share on an atom is that of the weight within all the atoms' spheres. Carriers count as free where over half of their orbital (or 35%, if that gives a whole number of them) lies on the host's few states nearest the edge, or nearly all on its nearest dozen, and the edge itself holds some. Two filled orbitals that share one such state evenly count as one. The plane waves reach 330 eV, with the PAW files Nb_sv, Se_GW and W_sv. The undoped host's Fermi surface for that many carriers comes from fine k-meshes of its primitive cell, in the same method, at 0 K, and gives the rigid bands' values. The unfolded band's shift and slope at 4 pairs of k-points then give the values with the dopant, and those with the same carriers in a uniform background in its place. Those points lie away from the array's Bragg planes, on HSE06's surface for the nearest of 0.5, 1, 2 or 3 carriers in the cell. An ordered array also slows an orbital just by mixing in the host's states that it folds nearby, as a random alloy wouldn't. So the slope is divided by that which the same mixture of up to 14 of the nearest would have in the rigid bands. The Fermi level and the edges keep the array's repulsion between those states, except among nearly level ones, whose mean is taken. The optical mass is ne²/ε₀ωp², with ωp unscreened, so a measured plasma edge lies lower by about √ε∞. It has no enhancement by phonons. None of these functionals has the carriers' dynamical screening, which narrows a real doped crystal's gap, and only the hybrid has part of their exchange. Levels are from the doped cell's valence edge, and their ranges are over the k-points that were run. The dopant's own are the states with over a quarter of their weight on it, within the energies that were looked at.", "known_error": "The masses missed our check against measured plasma energies: for 10 pairs of host and dopant, HSE06's median error was 32%, and the meta-GGAs' 19 to 34%. In HSE06, Mo in In₂O₃ got no mass, and counts as a miss. P in Ge was within 1%, Sn in In₂O₃ about 10% too light, C in GaAs 45% too heavy, and Nb in SrTiO₃ 65% too light. Two labs' masses for Al in ZnO themselves differ by a factor of 1.8. The rise of the absorption edge, or of the Fermi level over the valence edge, missed our check: for 10 donors in oxides and GaN, HSE06's was always above the measured one, by a median of 0.24 eV, or 82%, and the meta-GGAs' by 0.23 to 0.29 eV. It had the right order in 39 of the 41 pairs of one lab's samples that differ by over 0.05 eV. The gap's narrowing by carriers missed our check: for Si in β-Ga₂O₃ and Zn in GaAs, HSE06 gave only about 12% of that inferred from measurements, and the meta-GGAs about 5%. In our tests on F in ZnO and Al in Si, a cutoff of 620 eV with finer grids moved the meta-GGAs' change of gap, Fermi level and mass by at most 1%. For Al in 54 atoms of Si, a finer k-mesh moved HSE06's by 3%, 1% and under 1%. The array's shape matters. For 147 dopants in two shapes of cell, scaled to one concentration, r²SCAN's change of gap differed by a median of 0.012 eV (28% of it), and for one in ten by over 0.04 eV, or more than its own size. Between two shapes of cell, for 120 donors and acceptors in r²SCAN, the dopant's effect on the Fermi level differed by a median of 0.006 eV (2% of its depth), and for one in ten by over 0.04 eV (9%). Its effect on the mass differed by under 4% of the mass for nine in ten. ", "HSE06, a screened hybrid": {"k_mesh": "3×3×3, through Γ", "spin": "It was started with a moment, and the array's moments are all parallel. An edge's level is the two spins' mean.", "outcome": "Each dopant gives 1 free hole to the host's valence band, or 2.0×10²¹ cm⁻³.", "moment_bohr_magnetons": {"in_the_dopant's_sphere": 0.07, "in_its_neighbours'": 0.01}, "undoped_gap_eV": 1.496, "gap_change_eV": -0.173, "conduction_edge": {"shift_eV": 0.094, "weight_kept_percent": 96, "on_the_dopant_percent": 3.2, "split_in_the_minority_spin_between": [{"shift_eV": 0.09, "weight_percent": 85}, {"shift_eV": 0.187, "weight_percent": 10}], "minority_spin_over_majority_eV": 0.019}, "valence_edge": {"shift_eV": 0.267, "weight_kept_percent": 92, "on_the_dopant_percent": 12.0, "split_in_the_minority_spin_between": [{"shift_eV": -0.877, "weight_percent": 7}, {"shift_eV": 0.35, "weight_percent": 92}], "minority_spin_over_majority_eV": 0.165}, "next_valleys": [{"band": "conduction", "at": "0.25 of the way from K to H", "from_the_edge_when_undoped_eV": 0.259, "change_eV": 0.052}, {"band": "valence", "at": "K", "from_the_edge_when_undoped_eV": 0.192, "change_eV": 0.084}], "free_holes": {"with_the_dopant": {"optical_mass_in_electron_masses": 0.82, "unscreened_plasma_energy_eV": 1.84}, "undoped_in_a_uniform_background": {"gap_change_eV": -0.036, "fermi_level_below_the_valence_edge_eV": 0.478, "optical_mass_in_electron_masses": 0.791, "unscreened_plasma_energy_eV": 1.87}, "undoped_with_rigid_bands": {"fermi_level_below_the_valence_edge_eV": 0.462, "optical_mass_in_electron_masses": 0.831, "optical_mass_by_axis": {"across c": 0.685, "along c": 1.45}, "unscreened_plasma_energy_eV": 1.83, "states_at_the_fermi_level_per_eV_cm3": 1.1e+22}}, "band_at_the_fermi_surface": {"slope_over_the_undoped_band's": 1.02, "at_each_pair_of_k_points": [1.04, 1.02, 1.02, 1.02], "with_only_the_seven_nearest_put_down_to_the_array": 1.02, "with_the_array's_own_slowing": 0.93, "weight_kept_percent": 89, "on_the_dopant_percent": 13.0, "mostly_in_its_shell": "d", "on_the_replaced_atom_when_undoped_percent": 9.4}, "dopant's_own_levels": [{"shell": "d", "lies": "in the conduction band", "spin": "majority", "mean_eV": 2.87, "range_eV": [2.61, 3.36], "filled_percent": 0, "on_the_dopant_percent": 32}], "energies_looked_at_eV": [-1.6, 3.0], "notes": ["It's given no Fermi level with the dopant, since in such layered cells the sampled k-points often disagree with the cell's own k-mesh. Its mass rests on the same points, and so is uncertain."]}, "r²SCAN, a meta-GGA": {"k_mesh": "6×6×6, shifted off Γ", "spin": "It was started with a moment, and lost it.", "outcome": "Each dopant gives 1 free hole to the host's valence band, or 2.0×10²¹ cm⁻³.", "undoped_gap_eV": 1.136, "gap_change_eV": -0.086, "conduction_edge": {"shift_eV": 0.088, "weight_kept_percent": 96, "on_the_dopant_percent": 3.1, "split_between": [{"shift_eV": 0.076, "weight_percent": 85}, {"shift_eV": 0.165, "weight_percent": 10}]}, "valence_edge": {"shift_eV": 0.174, "weight_kept_percent": 95, "on_the_dopant_percent": 11.0}, "next_valleys": [{"band": "conduction", "at": "0.25 of the way from K to H", "from_the_edge_when_undoped_eV": 0.255, "change_eV": 0.053}, {"band": "valence", "at": "K", "from_the_edge_when_undoped_eV": 0.225, "change_eV": 0.048}], "free_holes": {"with_the_dopant": {"optical_mass_in_electron_masses": 0.942, "unscreened_plasma_energy_eV": 1.72}, "undoped_in_a_uniform_background": {"gap_change_eV": 0.015, "fermi_level_below_the_valence_edge_eV": 0.461, "optical_mass_in_electron_masses": 0.904, "unscreened_plasma_energy_eV": 1.75}, "undoped_with_rigid_bands": {"fermi_level_below_the_valence_edge_eV": 0.456, "optical_mass_in_electron_masses": 0.897, "optical_mass_by_axis": {"across c": 0.758, "along c": 1.41}, "unscreened_plasma_energy_eV": 1.76, "states_at_the_fermi_level_per_eV_cm3": 1.2e+22}, "rigid_bands'_change_with_spin_orbit_coupling": {"fermi_level's_depth_eV": -0.028, "optical_mass_percent": 9}}, "band_at_the_fermi_surface": {"slope_over_the_undoped_band's": 0.95, "at_each_pair_of_k_points": [0.94, 0.93, 0.96, 0.97], "with_only_the_seven_nearest_put_down_to_the_array": 0.95, "with_the_array's_own_slowing": 0.87, "weight_kept_percent": 90, "on_the_dopant_percent": 13.0, "mostly_in_its_shell": "d", "on_the_replaced_atom_when_undoped_percent": 9.4}, "notes": ["It's given no Fermi level with the dopant, since in such layered cells the sampled k-points often disagree with the cell's own k-mesh. Its mass rests on the same points, and so is uncertain.", "It may also have a state with a moment, as another method does. Their energies weren't compared."]}, "TASK, a meta-GGA made for band gaps": {"k_mesh": "6×6×6, shifted off Γ", "spin": "It was started with a moment, and the array's moments are all parallel. An edge's level is the two spins' mean.", "outcome": "Each dopant gives 1 free hole to the host's valence band, or 2.0×10²¹ cm⁻³.", "undoped_gap_eV": 1.395, "gap_change_eV": -0.109, "conduction_edge": {"shift_eV": 0.084, "weight_kept_percent": 95, "on_the_dopant_percent": 2.3, "minority_spin_over_majority_eV": 0.008}, "valence_edge": {"shift_eV": 0.193, "weight_kept_percent": 94, "on_the_dopant_percent": 12.0, "minority_spin_over_majority_eV": 0.018}, "next_valleys": [{"band": "conduction", "at": "0.25 of the way from K to H", "from_the_edge_when_undoped_eV": 0.096, "change_eV": 0.068}, {"band": "valence", "at": "K", "from_the_edge_when_undoped_eV": 0.222, "change_eV": 0.061}], "free_holes": {"with_the_dopant": {"optical_mass_in_electron_masses": 0.888, "unscreened_plasma_energy_eV": 1.77}, "undoped_in_a_uniform_background": {"gap_change_eV": 0.008, "fermi_level_below_the_valence_edge_eV": 0.468, "optical_mass_in_electron_masses": 0.865, "unscreened_plasma_energy_eV": 1.79}, "undoped_with_rigid_bands": {"fermi_level_below_the_valence_edge_eV": 0.46, "optical_mass_in_electron_masses": 0.86, "optical_mass_by_axis": {"across c": 0.705, "along c": 1.53}, "unscreened_plasma_energy_eV": 1.8, "states_at_the_fermi_level_per_eV_cm3": 1.1e+22}}, "band_at_the_fermi_surface": {"slope_over_the_undoped_band's": 0.97, "at_each_pair_of_k_points": [0.96, 0.97, 0.97, 0.97], "with_only_the_seven_nearest_put_down_to_the_array": 0.97, "with_the_array's_own_slowing": 0.88, "weight_kept_percent": 89, "on_the_dopant_percent": 13.0, "mostly_in_its_shell": "d", "on_the_replaced_atom_when_undoped_percent": 9.5}, "notes": ["It's given no Fermi level with the dopant, since in such layered cells the sampled k-points often disagree with the cell's own k-mesh. Its mass rests on the same points, and so is uncertain."]}, "LAK, a meta-GGA made for gaps and bonding": {"k_mesh": "6×6×6, shifted off Γ", "spin": "It was started with a moment, and the array's moments are all parallel. An edge's level is the two spins' mean.", "outcome": "Each dopant gives 1 free hole to the host's valence band, or 2.0×10²¹ cm⁻³.", "moment_bohr_magnetons": {"in_the_dopant's_sphere": 0.03, "in_its_neighbours'": 0.01}, "undoped_gap_eV": 1.201, "gap_change_eV": -0.096, "conduction_edge": {"shift_eV": 0.09, "weight_kept_percent": 96, "on_the_dopant_percent": 3.1, "split_in_the_minority_spin_between": [{"shift_eV": 0.086, "weight_percent": 86}, {"shift_eV": 0.173, "weight_percent": 10}], "minority_spin_over_majority_eV": 0.014}, "valence_edge": {"shift_eV": 0.186, "weight_kept_percent": 95, "on_the_dopant_percent": 11.0, "minority_spin_over_majority_eV": 0.038}, "next_valleys": [{"band": "conduction", "at": "0.25 of the way from K to H", "from_the_edge_when_undoped_eV": 0.263, "change_eV": 0.058}, {"band": "valence", "at": "K", "from_the_edge_when_undoped_eV": 0.223, "change_eV": 0.058}], "free_holes": {"with_the_dopant": {"optical_mass_in_electron_masses": 0.922, "unscreened_plasma_energy_eV": 1.74}, "undoped_in_a_uniform_background": {"gap_change_eV": 0.001, "fermi_level_below_the_valence_edge_eV": 0.478, "optical_mass_in_electron_masses": 0.877, "unscreened_plasma_energy_eV": 1.78}, "undoped_with_rigid_bands": {"fermi_level_below_the_valence_edge_eV": 0.466, "optical_mass_in_electron_masses": 0.872, "optical_mass_by_axis": {"across c": 0.735, "along c": 1.39}, "unscreened_plasma_energy_eV": 1.79, "states_at_the_fermi_level_per_eV_cm3": 1.1e+22}}, "band_at_the_fermi_surface": {"slope_over_the_undoped_band's": 0.95, "at_each_pair_of_k_points": [0.94, 0.93, 0.96, 0.97], "with_only_the_seven_nearest_put_down_to_the_array": 0.95, "with_the_array's_own_slowing": 0.87, "weight_kept_percent": 91, "on_the_dopant_percent": 13.0, "mostly_in_its_shell": "d", "on_the_replaced_atom_when_undoped_percent": 9.4}, "notes": ["It's given no Fermi level with the dopant, since in such layered cells the sampled k-points often disagree with the cell's own k-mesh. Its mass rests on the same points, and so is uncertain."]}}, "run_times": ["PBEsol relaxation of a doped cell in VASP, 6 runs (72 atoms): 431 to 1,219 s each on 16 vCPUs (AMD EPYC).", "r²SCAN+rVV10 relaxation of a doped cell in VASP, 2 runs (72 atoms): 809 to 2,370 s each on 32 vCPUs (AMD EPYC).", "r²SCAN+rVV10 relaxation of a doped cell in VASP (24 atoms): 458 s on 16 vCPUs (AMD EPYC).", "r²SCAN+rVV10 stress of the doped cell in VASP (24 atoms): 946 s on 16 vCPUs (AMD EPYC).", "r²SCAN+rVV10 stress of the undoped cell in VASP (24 atoms): 367 s on 16 vCPUs (Intel Xeon).", "r²SCAN bands of the doped cell in VASP (24 atoms): 686 s on 16 vCPUs (AMD EPYC).", "r²SCAN bands of the undoped cell in VASP (24 atoms): 272 s on 16 vCPUs (AMD EPYC).", "r²SCAN bands of the undoped cell with carriers in a uniform background in VASP (24 atoms): 308 s on 16 vCPUs (AMD EPYC).", "TASK bands of the doped cell in VASP (24 atoms): 382 s on 16 vCPUs (Intel Xeon).", "TASK bands of the undoped cell in VASP (24 atoms): 290 s on 16 vCPUs (Intel Xeon).", "TASK bands of the undoped cell with carriers in a uniform background in VASP (24 atoms): 294 s on 16 vCPUs (Intel Xeon).", "LAK bands of the doped cell in VASP (24 atoms): 539 s on 16 vCPUs (Intel Xeon).", "LAK bands of the undoped cell in VASP (24 atoms): 237 s on 16 vCPUs (Intel Xeon).", "LAK bands of the undoped cell with carriers in a uniform background in VASP (24 atoms): 289 s on 16 vCPUs (AMD EPYC).", "HSE06 bands of the doped cell in VASP (24 atoms): 5,594 s on 32 vCPUs (AMD EPYC).", "HSE06 bands of the undoped cell in VASP (24 atoms): 2,106 s on 32 vCPUs (Intel Xeon).", "HSE06 bands of the undoped cell with carriers in a uniform background in VASP (24 atoms): 2,624 s on 32 vCPUs (AMD EPYC)."]}